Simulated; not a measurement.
{"material": "P6₃/mmc Ti₂AlC(0001) on Cmcm TaB(010)", "family": "joints between two conductors", "design": {"substrate": "TaB", "film": "Ti2AlC", "fit": 1}, "method": "One abrupt interface between two stoichiometric slabs in vacuum, at 0 K, with the film strained to the substrate. Indices are on the axes of each space group's standard setting. Each crystal was relaxed beforehand in r²SCAN+rVV10 in VASP. The learned potential PET-MAD ranked its faces and endings, and with D3 chose the arrangement, and but for magnetic metals and some other magnets set the film's thinning and inner displacements and each slab's far face, which DFT holds as they are. r²SCAN+rVV10 in our DFT code (PAW, 480 eV, dipole correction) relaxed up to 6 Å on each side of the interface, and the same atoms of each slab alone, for up to three pairs of endings. The values are those of the pair with the highest work of separation less the cost of its two cuts, which is the potential's less what the bare slabs gain in DFT.", "check_against_measurements": {"summary": "The works were compared with published values for 30 pairs. The 6 pairs of solid elements, whose values rest on estimated surface energies, were 0.27 J/m² off (root mean square), but the 24 of a metal on a carbide, nitride or boride, mostly measured as liquid drops and then raised by 28% (the median by which the solid metals' calculated surface energies exceed their liquids' measured surface tensions), were 1.3 J/m² too high on average, and their differences hardly beat predicting none (1.15 against 1.26 J/m²). The work functions of 41 faces, nearly all of elements, were 0.31 eV off, and 0.11 eV too low on average. Works between other compounds, and the distance, are unchecked. About a fifth of the library was added after this comparison: most of its magnets, ordered alloys and semimetals, every crystal of over 24 atoms, and those with Pr, Nd or a noble gas.", "properties": {"work of separation": {"bar": "missed, with an error in a change of 1.18 J/m², against a bar of 0.45 and 1.44 for predicting no change", "least_change_taken_as_resolved": "1.45 J/m²"}, "contact potential": {"bar": "missed, with an error in a change of 0.41 eV, against a bar of 0.30 and 0.82 for predicting no change", "least_change_taken_as_resolved": "0.45 eV"}}}, "warnings": ["Nothing tests how far the two crystals would react in time, or whether this interface could be grown. Other faces, endings or oxygen contents can give very different values."], "substrate": {"formula": "TaB", "space_group": "Cmcm", "lattice_lengths_A": [3.273, 8.664, 3.15], "face": "(010)", "cells_in_the_ending": 1, "outer_planes_before_relaxing": "B, Ta at 0.7 Å, Ta at 2.5 Å", "on_the_relaxed_bare_face": "each element's outermost atom lies at a depth of 0.0 Å for B and 0.4 Å for Ta", "bare_work_function_eV": 4.91}, "film": {"formula": "Ti2AlC", "space_group": "P6_3/mmc", "lattice_lengths_A": [3.052, 3.052, 13.682], "face": "(0001)", "cells_in_the_ending": 1, "outer_planes_before_relaxing": "Ti, C at 1.1 Å, Ti at 2.3 Å", "on_the_relaxed_bare_face": "each element's outermost atom lies at a depth of 0.0 Å for Ti, 1.1 Å for C and 4.4 Å for Al", "note": "The lattice lengths are the unstrained crystal's, and the bare levels the strained film's.", "bare_work_function_eV": 4.69}, "fit": "6 cells of Ti₂AlC(0001) on 5 of TaB(010), with [11-20] along [001], in 51.6 Å² and 108 atoms; the film is strained by +3.2% and +3.2% in the plane and −1.5% along its normal", "values": {"work_of_separation_J_per_m2": 4.79, "shortest_distance_across_A": 2.2, "contact_potential_eV": -0.23}, "standard_errors": {}, "definitions": {"work_of_separation_J_per_m2": "The energy to part the interface into two relaxed slabs, with the film still strained.", "shortest_distance_across_A": "The shortest distance between an atom of the substrate and one of the film.", "contact_potential_eV": "The film's work function less the substrate's, on the bare faces that join."}, "search": ["the learned potential PET-MAD, with D3's dispersion, relaxed 32 placings of 4 pairs of endings, and has a work of separation of 5.55 J/m² for this one", "TaB ends, before relaxing and in one cell of its face, in B, Ta at 0.7 Å, Ta at 2.5 Å", "Ti₂AlC ends, before relaxing and in one cell of its face, in Ti, C at 1.1 Å, Ti at 2.3 Å"], "other_endings": ["in the same DFT with TaB ending in Ta, B at 0.7 Å, B at 1.8 Å, Ta at 2.5 Å, which ranks 0.40 J/m² behind: contact potential +0.28 eV and work of separation 4.48 J/m², with a bare work function of 4.40 eV for TaB and Ti–Ta nearest across (its joined cell's furthest atom, of Ti, moved 0.29 Å)", "in the same DFT with Ti₂AlC ending in Al, Ti at 2.3 Å, which ranks 1.32 J/m² behind: contact potential −0.54 eV and work of separation 3.45 J/m², with a bare work function of 4.37 eV for Ti₂AlC and Al–B nearest across (its joined cell's furthest atom, of Al, moved 1.59 Å; less sure, for a rearranged joined cell)"], "bonding": "shortest distance across 2.20 Å (Ti–B, the film's atom first); contacts within 1.17 times their covalent radii and 0.7 Å of both atoms' shortest: Ti–B 19.4 per nm² at 2.20–2.54 Å, Ti–Ta 11.6 per nm² at 2.72–3.02 Å", "structure": {"cell_A": [[3.15, 0.0, 0.0], [0.0, 16.364, 0.0], [0.0, 0.0, 38.4]], "symbols": "B Ta Ta B B Ta Ta B B Ta Ta B B Ta Ta B B Ta Ta B B Ta Ta B B Ta Ta B B Ta Ta B B Ta Ta B B Ta Ta B B Ta Ta B B Ta Ta B B Ta Ta B B Ta Ta B B Ta Ta B Al Ti C Ti Al Ti C Ti Al Ti C Ti Al Ti C Ti Al Ti C Ti Al Ti C Ti Al Ti C Ti Al Ti C Ti Al Ti C Ti Al Ti C Ti Al Ti C Ti Al Ti C Ti", "substrate_atoms": 60, "positions_from_the_learned_potential_A": [[0.79, 16.36, 6.9], [2.37, 1.64, 7.28], [0.79, 16.36, 9.18], [2.36, 1.64, 9.86], [0.79, 1.64, 10.94], [2.36, 3.27, 11.66], [0.79, 1.64, 13.46], [2.36, 3.26, 14.17], [0.79, 0.01, 15.24], [2.36, 1.64, 15.97], [0.79, 0.03, 17.81], [2.37, 1.63, 18.46], [0.79, 3.27, 6.9], [2.37, 4.91, 7.28], [0.79, 3.27, 9.18], [2.36, 4.91, 9.86], [0.79, 4.91, 10.94], [2.36, 6.55, 11.66], [0.79, 4.92, 13.46], [2.36, 6.57, 14.2], [0.79, 3.26, 15.24], [2.36, 4.9, 15.89], [0.79, 3.25, 17.82], [2.37, 4.85, 18.11], [0.79, 6.54, 6.9], [2.37, 8.18, 7.28], [0.79, 6.54, 9.18], [2.36, 8.18, 9.86], [0.79, 8.18, 10.94], [2.36, 9.82, 11.66], [0.79, 8.2, 13.49], [2.36, 9.82, 14.26], [0.79, 6.56, 15.27], [2.37, 8.18, 16.03], [0.79, 6.45, 17.8], [2.37, 8.12, 18.52], [0.79, 9.82, 6.9], [2.37, 11.45, 7.28], [0.79, 9.82, 9.18], [2.36, 11.45, 9.86], [0.79, 11.45, 10.94], [2.36, 13.09, 11.66], [0.79, 11.44, 13.49], [2.36, 13.06, 14.2], [0.79, 9.82, 15.32], [2.36, 11.45, 16.04], [0.79, 9.81, 17.98], [2.37, 11.52, 18.56], [0.79, 13.09, 6.9], [2.37, 14.73, 7.28], [0.79, 13.09, 9.18], [2.36, 14.73, 9.86], [0.79, 14.73, 10.94], [2.36, 16.36, 11.66], [0.79, 14.72, 13.46], [2.36, 0.01, 14.17], [0.79, 13.08, 15.27], [2.36, 14.74, 15.89], [0.79, 13.19, 17.79], [2.37, 14.8, 18.12], [2.38, 11.64, 31.5], [0.8, 12.54, 29.3], [2.37, 13.45, 28.17], [2.37, 11.63, 27.04], [0.79, 12.54, 24.83], [2.37, 11.64, 22.66], [2.37, 13.4, 21.46], [0.8, 12.33, 20.37], [0.8, 8.91, 31.5], [2.37, 9.82, 29.3], [0.8, 10.72, 28.17], [0.8, 8.91, 27.04], [2.37, 9.82, 24.83], [0.8, 8.92, 22.68], [0.8, 10.7, 21.6], [2.37, 9.82, 20.43], [2.38, 6.18, 31.5], [0.8, 7.09, 29.3], [2.37, 8.0, 28.17], [2.37, 6.18, 27.04], [0.79, 7.09, 24.83], [2.37, 6.18, 22.57], [2.37, 8.04, 21.59], [0.79, 7.31, 20.38], [0.8, 3.46, 31.5], [2.37, 4.36, 29.3], [0.8, 5.27, 28.17], [0.8, 3.45, 27.04], [2.37, 4.36, 24.83], [0.8, 3.48, 22.56], [0.8, 5.33, 21.41], [2.37, 4.39, 20.27], [2.38, 0.73, 31.5], [0.8, 1.63, 29.3], [2.37, 2.54, 28.17], [2.37, 0.72, 27.04], [0.79, 1.63, 24.83], [2.37, 0.7, 22.56], [2.37, 2.56, 21.49], [0.79, 1.66, 20.33], [0.8, 14.36, 31.5], [2.37, 15.27, 29.3], [0.8, 16.18, 28.17], [0.8, 14.36, 27.04], [2.37, 15.27, 24.83], [0.8, 14.34, 22.55], [0.8, 16.16, 21.43], [2.37, 15.22, 20.29]], "relaxed_positions_A": [[0.79, 16.36, 6.9], [2.37, 1.64, 7.28], [0.79, 16.36, 9.18], [2.36, 1.64, 9.86], [0.79, 1.64, 10.94], [2.36, 3.27, 11.66], [0.79, 1.63, 13.45], [2.36, 3.26, 14.16], [0.79, 0.01, 15.27], [2.36, 1.63, 16.0], [0.79, 0.01, 17.83], [2.36, 1.63, 18.49], [0.79, 3.27, 6.9], [2.37, 4.91, 7.28], [0.79, 3.27, 9.18], [2.36, 4.91, 9.86], [0.79, 4.91, 10.94], [2.36, 6.55, 11.66], [0.79, 4.92, 13.45], [2.36, 6.57, 14.19], [0.79, 3.26, 15.26], [2.36, 4.9, 15.9], [0.79, 3.27, 17.84], [2.36, 4.86, 18.15], [0.79, 6.54, 6.9], [2.37, 8.18, 7.28], [0.79, 6.54, 9.18], [2.36, 8.18, 9.86], [0.79, 8.18, 10.94], [2.36, 9.82, 11.66], [0.79, 8.2, 13.49], [2.36, 9.82, 14.25], [0.79, 6.56, 15.28], [2.36, 8.18, 16.05], [0.79, 6.45, 17.81], [2.36, 8.13, 18.56], [0.79, 9.82, 6.9], [2.37, 11.45, 7.28], [0.79, 9.82, 9.18], [2.36, 11.45, 9.86], [0.79, 11.45, 10.94], [2.36, 13.09, 11.66], [0.79, 11.43, 13.48], [2.36, 13.06, 14.19], [0.79, 9.82, 15.34], [2.36, 11.46, 16.06], [0.79, 9.81, 18.0], [2.36, 11.5, 18.59], [0.79, 13.09, 6.9], [2.37, 14.73, 7.28], [0.79, 13.09, 9.18], [2.36, 14.73, 9.86], [0.79, 14.73, 10.94], [2.36, 16.36, 11.66], [0.79, 14.72, 13.45], [2.36, 0.01, 14.17], [0.79, 13.07, 15.28], [2.36, 14.74, 15.91], [0.79, 13.18, 17.79], [2.36, 14.78, 18.17], [2.38, 11.65, 31.56], [0.79, 12.56, 29.36], [2.37, 13.47, 28.23], [2.37, 11.65, 27.1], [0.79, 12.56, 24.89], [2.37, 11.65, 22.69], [2.37, 13.41, 21.49], [0.79, 12.33, 20.37], [0.8, 8.92, 31.56], [2.37, 9.83, 29.36], [0.79, 10.74, 28.23], [0.79, 8.92, 27.1], [2.37, 9.83, 24.89], [0.79, 8.93, 22.72], [0.79, 10.71, 21.64], [2.37, 9.84, 20.45], [2.38, 6.2, 31.56], [0.79, 7.1, 29.36], [2.37, 8.01, 28.23], [2.37, 6.19, 27.1], [0.79, 7.1, 24.89], [2.37, 6.19, 22.59], [2.37, 8.05, 21.62], [0.79, 7.36, 20.38], [0.8, 3.47, 31.56], [2.37, 4.38, 29.36], [0.79, 5.28, 28.23], [0.79, 3.47, 27.1], [2.37, 4.38, 24.89], [0.79, 3.49, 22.59], [0.79, 5.34, 21.42], [2.37, 4.34, 20.28], [2.38, 0.74, 31.56], [0.79, 1.65, 29.36], [2.37, 2.56, 28.23], [2.37, 0.74, 27.1], [0.79, 1.65, 24.89], [2.37, 0.71, 22.61], [2.37, 2.55, 21.54], [0.79, 1.68, 20.36], [0.8, 14.38, 31.56], [2.37, 15.29, 29.36], [0.79, 16.19, 28.23], [0.79, 14.38, 27.1], [2.37, 15.29, 24.89], [0.79, 14.34, 22.57], [0.79, 16.18, 21.45], [2.37, 15.25, 20.32]], "largest_force_eV_per_A": 0.045}, "run_times": ["structure search with the learned potential PET-MAD and D3 (108 atoms): 142 s on 16 vCPUs (AMD EPYC).", "r²SCAN+rVV10 relaxation of a slab in our DFT code, 7 runs (48 to 108 atoms): 54 to 338 s each on 16 vCPUs (AMD EPYC).", "r²SCAN+rVV10 single point of a slab in our DFT code, 7 runs (48 to 108 atoms): 27 to 174 s each on 16 vCPUs (AMD EPYC, Intel Xeon)."]}